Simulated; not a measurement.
{"formula": "LaMg2Al2", "space_group": "I4/mmm", "property": "plasma frequency and Fermi velocity", "method": {"name": "r²SCAN", "program": "The DFT code and BoltzTraP2 26.3.1", "known_error": "In our tests on 28 metals, its plasma frequencies missed the measured ones by 13% in the median and were mostly too high, most of all in the magnets Fe and FeSn, at 1.7 and 2.6 times the measured."}, "notes": ["BoltzTraP2 interpolated the bands from 161 irreducible k-points. The sums over the Fermi surface are at 300 K, without spin–orbit coupling. The plasma frequency is Drude's, unscreened. All electrons are taken to have one mean free path λ, which isn't calculated. Correlations that make electrons heavier are left out."], "values": {"plasma_frequency_eV": 3.6, "rms_fermi_velocity_1e5_m_per_s": 6.16, "resistivity_times_mean_free_path_1e-16_ohm_m2": 25.2, "lowest_plasma_frequency_eV": 2.95, "highest_plasma_frequency_eV": 3.88, "resistivity_times_mean_free_path_along_best_axis_1e-16_ohm_m2": 23.6, "resistivity_times_mean_free_path_along_worst_axis_1e-16_ohm_m2": 28.9}, "structure": {"cell": {"a": 4.485, "c": 12.052}, "sites": [["La", "2a", 0, 0, 0], ["Mg", "4d", 0, 0.5, 0.25], ["Al", "4e", 0, 0, 0.3949]], "relaxed_in": "r²SCAN", "starting_structure": "a calculated one from the Alexandria database"}, "ground_state": {"method": "r²SCAN", "program": "dft", "energy_above_hull_meV_per_atom": 24, "magnetic_order": "none"}, "notes_on_the_results": {"notes": ["The plasma frequency is 3.88 eV in the ab plane and 2.95 along c, with a root mean square of 3.60. On their own k-mesh, these sums have 0.32 states per eV and atom at the Fermi level.", "The resistivity times λ is 23.6 × 10⁻¹⁶ Ω m² in the ab plane and 28.9 along c, with a harmonic mean of 25.2."]}, "run_times": {"this_property": ["r²SCAN single point with band energies, 3 runs (5 atoms, 400 k-points): from 8 s (bands at 65 k-points) to 15 s (bands at 320 k-points) on 4 vCPUs (AMD EPYC), summing to 34 s.", "BoltzTraP2, band interpolation and Boltzmann transport, 2 runs (5 atoms, 5 bands): 6 s (65 irreducible k-points) and 7 s (161 irreducible k-points) on 4 vCPUs (Intel Xeon).", "Together these used 3.1 vCPU-minutes."]}}